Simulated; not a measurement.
{"material": "amorphous SiO₂/largely crystalline HfO₂ with an oxide layer of 75% Cs and 25% Mg", "family": "dipole layers between amorphous silica and largely crystalline hafnia", "design": {"dopant": "Cs", "codopant": "Mg", "share": 25}, "added_cations_1e14_per_cm2": {"Cs": 5.44, "Mg": 1.81}, "method": "Learned potentials made this structure. NEP89 quenched the two films, and PET-MAD relaxed them, and then, with every mass set to 25 u, melted the middle of the stack at 5000 K, held it at 3200 K for 4.5 ps, cooled it to 1400 K in 9 ps and then to 100 K, and relaxed it. r²SCAN at 500 eV (PAW, Γ point, dipole correction) then relaxed it for up to 12 steps, towards 0.12 eV/Å. Atoms tagged 0 stayed where the potentials put them, and those tagged 2 moved as one body. The undoped stacks' and crystalline oxides' values were calculated beforehand in the DFT code, with the same PAW files. A threshold shift is the vacuum step of a blank, which is the same stack with a layer of HfO₂, less this stack's.", "check_against_measurements": "This method missed its check: for six elements, differences between mean shifts were 0.32 V off, where 0.25 was allowed and predicting no change gives 0.44. That supports a large change's direction, and not its size. The other quantities are unchecked. No measured shift was compared for Cs.", "limits": "There is no silicon channel, gate metal or fixed charge, and the layer was put at the interface by hand. The potentials have no explicit long-range electrostatics. PET-MAD's energies favour large dipoles more than r²SCAN's do, so it probably exaggerates differences between layers. The slab's free faces can set its gap. The melt's height is fixed by an assumed volume for each oxide, which the added thickness mostly repeats.", "note": "This is one small glass. Its step scatters from glass to glass by 0.6 to 1.2 V, depending on the layer, so only the mean of many is a prediction. A state's shares are as the DFT code divides it among the atoms, and another division would give other shares.", "zero_of_the_shifts": "The blank only adds HfO₂ to HfO₂, which should shift nothing, yet its vacuum step lies 0.26 ± 0.05 V from that of the stack with no layer, for an unknown cause. So the zero of these shifts is unsure by about that much, and those from the blank were mostly more negative than the measured ones.", "threshold_shift_of_all_cells_V": {"mean": -1.752, "standard_error": 0.116, "cells": 122, "mean_from_the_stack_with_no_layer": -1.481}, "r2SCAN": {"vacuum_step_hafnia_less_silica_eV": -0.982, "slab_gap_eV": 3.379, "highest_filled_state_shares": {"O": 0.94, "Si": 0.03, "Hf": 0.01, "Cs": 0.02, "Mg": 0.0}, "lowest_empty_state_shares": {"O": 0.38, "Si": 0.0, "Hf": 0.62, "Cs": 0.0, "Mg": 0.0}, "threshold_shift_V": 0.006, "largest_force_left_eV_per_angstrom": 0.081, "dopants": {"Cs": {"effective_coordination_number": 5.96, "oxygen_bond_angstrom": 3.091, "share_of_its_oxygens_on_Si": 0.62, "share_of_its_oxygens_on_Hf": 0.58}, "Mg": {"effective_coordination_number": 3.6, "oxygen_bond_angstrom": 1.929, "share_of_its_oxygens_on_Si": 1.0, "share_of_its_oxygens_on_Hf": 0.0}}, "Si_O_Si_bridges": 41, "oxygens_on_one_Si": 14, "O_O_bonds": 0}, "structure_from_the_learned_potentials": {"cell_angstrom": [10.5, 10.5, 30.0], "elements": "O O O O O O Si O Si Si Si O O O O O Si Si Si O O O O O O Si Si Si O O O Si O O O O Si O O O O Si O O O O Si Si O O Si Si O O Si O O O O O Si Si Si Si O O O Si O O O Si O O Hf O O Hf O Hf O O O Hf O Hf O O O O Hf O Hf Hf Hf Hf O O O O O O Hf O O O Hf O Hf O O O O Hf O O Hf Hf O O O Hf O O Hf O Hf O O O Hf Hf O O O Hf Hf O O O O Hf O O O Cs Cs Cs Cs Mg O Cs Cs O O Mg O", "tags": "1011100110110100010100100110001000010111100100001000111100111110010101012111221222212211122121112112112221111211222212122112211221112212211122211111111111111", "positions_angstrom": [[5.939, 2.672, 12.217], [5.072, 6.774, 6.52], [5.344, 6.6, 10.155], [3.738, 5.58, 14.964], [2.371, 8.939, 11.069], [7.881, 7.636, 6.183], [1.552, 8.604, 6.525], [8.163, 6.743, 10.117], [5.163, 5.237, 9.231], [4.148, 9.952, 6.358], [9.745, 9.8, 17.546], [1.037, 6.776, 9.834], [2.979, 3.093, 6.427], [2.675, 0.242, 15.688], [3.766, 5.393, 8.25], [9.77, 1.144, 8.615], [4.413, 2.364, 6.659], [2.574, 6.633, 15.167], [8.202, 1.289, 9.018], [6.1, 10.469, 12.361], [1.189, 4.68, 8.009], [5.832, 3.13, 6.351], [3.12, 0.364, 12.936], [2.469, 7.542, 7.39], [9.342, 5.638, 5.462], [0.922, 8.252, 10.557], [1.948, 0.393, 14.293], [9.357, 4.074, 5.908], [6.7, 7.83, 8.374], [0.802, 9.751, 7.389], [9.646, 4.761, 9.638], [0.252, 5.694, 8.87], [4.373, 0.968, 5.81], [9.897, 6.681, 7.87], [2.63, 5.498, 5.927], [6.762, 5.081, 8.735], [3.447, 0.871, 8.812], [6.813, 8.553, 11.089], [1.109, 0.867, 11.248], [5.093, 3.892, 10.141], [7.467, 4.584, 11.23], [7.42, 2.819, 6.631], [1.883, 1.278, 8.629], [8.666, 10.34, 12.342], [0.444, 3.66, 5.82], [4.423, 2.023, 8.247], [1.805, 4.212, 6.552], [0.62, 0.262, 8.628], [9.819, 0.719, 16.779], [3.784, 10.035, 7.95], [9.432, 7.019, 6.329], [6.34, 7.835, 6.797], [1.045, 9.605, 13.699], [7.573, 2.547, 9.896], [6.744, 7.484, 9.928], [0.106, 7.97, 11.93], [8.34, 2.939, 5.222], [7.462, 1.465, 7.564], [1.876, 7.03, 13.658], [3.671, 0.662, 10.447], [7.365, 10.063, 11.47], [8.076, 5.17, 9.817], [0.597, 8.022, 13.494], [3.541, 6.37, 6.975], [8.438, 3.956, 7.306], [7.65, 0.058, 9.898], [2.795, 9.296, 5.653], [6.481, 3.32, 10.892], [5.598, 9.187, 6.233], [0.326, 9.479, 9.686], [0.24, 7.899, 5.786], [2.428, 0.049, 11.429], [7.734, 3.04, 22.759], [3.677, 0.906, 21.144], [8.131, 4.838, 17.858], [6.373, 4.494, 21.051], [7.733, 10.041, 22.76], [3.895, 1.287, 23.257], [0.87, 1.376, 21.147], [1.23, 6.536, 24.352], [7.777, 1.289, 24.717], [10.262, 6.538, 22.958], [10.261, 3.037, 22.96], [7.134, 2.686, 20.757], [2.524, 4.786, 24.728], [1.23, 3.036, 24.352], [10.257, 6.31, 18.445], [9.3, 10.355, 19.061], [6.306, 0.904, 20.182], [7.777, 4.788, 24.715], [6.484, 3.035, 24.346], [8.511, 6.001, 16.282], [9.147, 4.787, 23.244], [1.728, 10.168, 20.871], [0.991, 3.423, 20.924], [4.673, 10.074, 19.932], [0.084, 1.286, 24.772], [2.2, 4.965, 20.523], [1.285, 6.158, 16.041], [5.338, 1.285, 24.778], [2.866, 7.533, 18.34], [4.677, 9.837, 17.956], [1.23, 10.035, 24.352], [0.083, 4.787, 24.774], [2.484, 6.54, 22.77], [6.379, 4.448, 17.395], [9.751, 2.149, 18.208], [8.642, 1.331, 21.23], [2.805, 9.283, 17.283], [10.26, 10.036, 22.961], [7.929, 6.24, 19.529], [2.511, 10.262, 19.118], [5.008, 10.036, 22.965], [6.484, 6.535, 24.346], [2.525, 1.289, 24.729], [5.337, 8.285, 24.777], [10.073, 7.153, 16.544], [9.147, 1.286, 23.245], [0.803, 2.98, 19.021], [2.482, 3.041, 22.769], [7.735, 6.54, 22.759], [2.825, 6.909, 20.15], [8.249, 3.082, 19.214], [2.525, 8.288, 24.726], [3.897, 8.286, 23.255], [9.887, 4.767, 21.146], [6.451, 6.471, 20.803], [5.337, 4.786, 24.777], [7.776, 8.288, 24.714], [8.684, 8.727, 17.007], [9.95, 6.672, 20.299], [7.926, 9.994, 20.59], [0.083, 8.285, 24.774], [5.008, 3.036, 22.965], [9.959, 7.678, 14.534], [6.484, 10.035, 24.347], [9.148, 8.286, 23.244], [1.03, 8.016, 20.595], [6.322, 8.75, 20.359], [3.66, 8.582, 21.096], [5.009, 6.535, 22.963], [3.895, 4.786, 23.256], [2.482, 10.042, 22.77], [4.745, 6.331, 19.963], [3.149, 8.07, 15.684], [3.38, 4.032, 17.561], [5.835, 7.364, 17.07], [6.393, 4.62, 14.48], [4.619, 7.839, 12.882], [10.358, 0.542, 12.658], [8.929, 8.282, 21.142], [0.001, 4.264, 14.102], [7.352, 0.286, 15.104], [0.916, 1.569, 14.002], [0.651, 8.989, 17.35], [4.777, 1.21, 12.157], [9.323, 3.457, 16.897]]}, "structure_after_r2SCAN": {"cell_angstrom": [10.5, 10.5, 30.0], "elements": "O O O O O O Si O Si Si Si O O O O O Si Si Si O O O O O O Si Si Si O O O Si O O O O Si O O O O Si O O O O Si Si O O Si Si O O Si O O O O O Si Si Si Si O O O Si O O O Si O O Hf O O Hf O Hf O O O Hf O Hf O O O O Hf O Hf Hf Hf Hf O O O O O O Hf O O O Hf O Hf O O O O Hf O O Hf Hf O O O Hf O O Hf O Hf O O O Hf Hf O O O Hf Hf O O O O Hf O O O Cs Cs Cs Cs Mg O Cs Cs O O Mg O", "tags": "1011100110110100010100100110001000010111100100001000111100111110010101012111221222212211122121112112112221111211222212122112211221112212211122211111111111111", "positions_angstrom": [[5.939, 2.64, 12.182], [5.072, 6.774, 6.52], [5.33, 6.598, 10.144], [3.583, 5.439, 14.854], [2.344, 8.912, 11.043], [7.881, 7.636, 6.183], [1.552, 8.604, 6.525], [8.145, 6.743, 10.119], [5.161, 5.236, 9.229], [4.148, 9.952, 6.358], [9.588, 9.653, 17.451], [1.044, 6.764, 9.823], [2.979, 3.093, 6.427], [2.591, 0.131, 15.669], [3.766, 5.393, 8.25], [9.77, 1.144, 8.615], [4.413, 2.364, 6.659], [2.439, 6.509, 15.063], [8.202, 1.289, 9.018], [6.036, 10.462, 12.322], [1.189, 4.68, 8.009], [5.832, 3.13, 6.351], [3.078, 0.321, 12.924], [2.469, 7.542, 7.39], [9.342, 5.638, 5.462], [0.892, 8.243, 10.537], [1.894, 0.32, 14.269], [9.357, 4.074, 5.908], [6.7, 7.83, 8.374], [0.802, 9.751, 7.389], [9.635, 4.765, 9.623], [0.252, 5.694, 8.87], [4.373, 0.968, 5.81], [9.897, 6.681, 7.87], [2.63, 5.498, 5.927], [6.756, 5.082, 8.722], [3.447, 0.871, 8.812], [6.786, 8.551, 11.084], [1.075, 0.827, 11.221], [5.086, 3.892, 10.132], [7.46, 4.572, 11.215], [7.42, 2.819, 6.631], [1.883, 1.278, 8.629], [8.612, 10.338, 12.35], [0.444, 3.66, 5.82], [4.423, 2.023, 8.247], [1.805, 4.212, 6.552], [0.62, 0.262, 8.628], [9.672, 0.558, 16.659], [3.784, 10.035, 7.95], [9.432, 7.019, 6.329], [6.34, 7.835, 6.797], [1.0, 9.542, 13.653], [7.57, 2.553, 9.872], [6.726, 7.486, 9.929], [0.029, 7.974, 11.874], [8.34, 2.939, 5.222], [7.462, 1.465, 7.564], [1.761, 6.944, 13.559], [3.646, 0.644, 10.441], [7.325, 10.062, 11.465], [8.067, 5.173, 9.813], [0.508, 7.974, 13.441], [3.541, 6.37, 6.975], [8.438, 3.956, 7.306], [7.637, 0.061, 9.894], [2.795, 9.296, 5.653], [6.476, 3.31, 10.87], [5.598, 9.187, 6.233], [0.3, 9.461, 9.654], [0.24, 7.899, 5.786], [2.398, 0.018, 11.418], [7.505, 2.884, 22.649], [3.465, 0.748, 21.038], [7.97, 4.69, 17.755], [6.201, 4.34, 20.944], [7.504, 9.885, 22.65], [3.666, 1.13, 23.146], [0.666, 1.218, 21.016], [1.0, 6.379, 24.241], [7.548, 1.132, 24.606], [10.032, 6.381, 22.848], [10.032, 2.881, 22.85], [6.95, 2.528, 20.629], [2.295, 4.63, 24.618], [1.001, 2.879, 24.242], [10.09, 6.153, 18.347], [9.117, 10.218, 18.95], [6.109, 0.759, 20.05], [7.548, 4.631, 24.604], [6.255, 2.878, 24.236], [8.383, 5.85, 16.17], [8.918, 4.63, 23.134], [1.542, 10.014, 20.751], [0.782, 3.268, 20.819], [4.492, 9.917, 19.843], [-0.146, 1.129, 24.662], [2.013, 4.802, 20.445], [1.139, 6.036, 15.922], [5.108, 1.128, 24.667], [2.686, 7.361, 18.236], [4.526, 9.658, 17.872], [1.001, 9.878, 24.242], [-0.146, 4.63, 24.664], [2.254, 6.383, 22.66], [6.215, 4.317, 17.304], [9.579, 2.003, 18.08], [8.438, 1.173, 21.119], [2.658, 9.128, 17.21], [10.031, 9.879, 22.851], [7.741, 6.095, 19.419], [2.337, 10.13, 19.002], [4.779, 9.879, 22.854], [6.255, 6.378, 24.235], [2.295, 1.133, 24.619], [5.108, 8.128, 24.667], [9.927, 7.018, 16.452], [8.918, 1.13, 23.134], [0.607, 2.862, 18.906], [2.253, 2.884, 22.659], [7.506, 6.383, 22.649], [2.628, 6.748, 20.045], [8.086, 2.938, 19.105], [2.296, 8.132, 24.616], [3.667, 8.129, 23.145], [9.679, 4.61, 21.033], [6.26, 6.31, 20.704], [5.108, 4.629, 24.667], [7.547, 8.131, 24.604], [8.526, 8.573, 16.924], [9.749, 6.52, 20.193], [7.728, 9.84, 20.482], [-0.146, 8.128, 24.664], [4.779, 2.879, 22.854], [9.85, 7.64, 14.464], [6.255, 9.878, 24.236], [8.919, 8.129, 23.134], [0.827, 7.86, 20.474], [6.119, 8.601, 20.282], [3.433, 8.435, 20.988], [4.779, 6.378, 22.853], [3.666, 4.629, 23.146], [2.253, 9.885, 22.66], [4.552, 6.192, 19.879], [3.034, 7.934, 15.593], [3.199, 3.881, 17.502], [5.687, 7.21, 16.991], [6.215, 4.516, 14.437], [4.57, 7.783, 12.892], [10.314, 0.519, 12.648], [8.723, 8.139, 21.028], [-0.202, 4.168, 14.021], [7.122, 0.136, 15.131], [0.889, 1.515, 13.983], [0.496, 8.848, 17.26], [4.721, 1.218, 12.158], [9.114, 3.283, 16.763]]}, "run_times": ["melt and quench of 2 cells with the learned potential PET-MAD, 64 runs (157 atoms): 2,923 to 5,324 s each on 4 vCPUs (AMD EPYC, Intel Xeon).", "r²SCAN relaxation, 126 runs (157 atoms): 111 to 1,093 s each on 16 vCPUs (AMD EPYC, Intel Xeon).", "HSE06 single point, 4 runs (157 atoms): 379 to 848 s each on 16 vCPUs (AMD EPYC, Intel Xeon)."]}